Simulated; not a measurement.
{"formula": "C24H34Cl2N4NiO4P2S4", "space_group": "P-1", "property": "band gap", "method": {"name": "HSE06, without phonons or spin–orbit coupling, but for the values that name the coupling", "program": "dft", "known_error": ""}, "notes": ["If this gap lies between the filled and the empty d levels of Ni, HSE06 may overstate it, since in pyrite it sets such levels over 1 eV farther apart than GW does (Zhang and Jiang, 2021, Front. Chem. 9, 747972).", "Coordinates of k are in the reciprocal axes of the conventional cell."], "structure": {"cell": {"a": 7.744, "b": 10.01, "c": 11.703, "alpha": 112.99, "beta": 98.85, "gamma": 98.2}, "sites": [["N", "2i", 0.1418, 0.0213, 0.8874], ["N", "2i", 0.3658, 0.8881, 0.8213], ["H", "2i", 0.0627, 0.9986, 0.396], ["H", "2i", 0.0438, 0.3554, 0.3458], ["H", "2i", 0.1152, 0.4469, 0.9139], ["H", "2i", 0.1707, 0.5303, 0.1498], ["H", "2i", 0.1759, 0.7832, 0.4085], ["H", "2i", 0.2242, 0.0248, 0.3091], ["H", "2i", 0.1999, 0.276, 0.1693], ["H", "2i", 0.293, 0.6661, 0.1129], ["H", "2i", 0.3386, 0.8082, 0.3223], ["H", "2i", 0.3505, 0.9451, 0.4768], ["H", "2i", 0.3488, 0.4659, 0.9222], ["H", "2i", 0.3457, 0.7348, 0.5761], ["H", "2i", 0.4041, 0.5472, 0.16], ["H", "2i", 0.3787, 0.6823, 0.8204], ["H", "2i", 0.3989, 0.9534, 0.7755], ["H", "2i", 0.4302, 0.1759, 0.0848], ["H", "2i", 0.4974, 0.3433, 0.6], ["Ni", "1a", 0, 0, 0], ["C", "2i", 0.145, 0.9433, 0.3321], ["C", "2i", 0.1774, 0.3357, 0.3622], ["C", "2i", 0.242, 0.4448, 0.9683], ["C", "2i", 0.2596, 0.8645, 0.3879], ["C", "2i", 0.2388, 0.9193, 0.8846], ["C", "2i", 0.2629, 0.3542, 0.4823], ["C", "2i", 0.2661, 0.2913, 0.2636], ["C", "2i", 0.2794, 0.5532, 0.1061], ["C", "2i", 0.4333, 0.3279, 0.5054], ["C", "2i", 0.4378, 0.2652, 0.2841], ["C", "2i", 0.47, 0.7795, 0.8249], ["C", "2i", 0.4798, 0.7161, 0.5943], ["P", "2i", 0.1669, 0.1522, 0.8353], ["O", "2i", 0.028, 0.8323, 0.2126], ["O", "2i", 0.2306, 0.2974, 0.9652], ["S", "2i", 0.1723, 0.8369, 0.98], ["S", "2i", 0.3181, 0.1303, 0.7144], ["Cl", "2i", 0.1544, 0.4135, 0.6071]], "relaxed_in": "r²SCAN+rVV10", "starting_structure": "a measured one from the Crystallography Open Database"}, "values": {"band_gap_eV": 3.85, "gap_type": "indirect, but nearly direct", "valence_top_at": "Γ", "conduction_bottom_at": "zone-boundary point k = (0.5, 0, −0.5)", "least_direct_gap_eV": 3.87, "least_direct_gap_at": "Γ", "band_gap_with_spin_orbit_eV": 3.81}, "ground_state": {"method": "r²SCAN+rVV10", "program": "dft", "energy_above_hull_meV_per_atom": 208, "band_gap_eV": 1.83, "magnetic_order": "none"}, "notes_on_the_results": {"notes": ["The gap with spin–orbit coupling is HSE06's, less the 0.04 eV that the coupling takes from the gap in r²SCAN on this structure."]}, "run_times": {"this_property": ["HSE06 single point with band energies (75 atoms, 12 k-points, bands at 7 k-points): 92 s on 32 vCPUs (Intel Xeon).", "r²SCAN single point, 2 runs (75 atoms): 14 s (12 k-points) and 65 s (60 k-points) on 16 vCPUs (Intel Xeon).", "r²SCAN single point with band energies, 2 runs (75 atoms, 12 k-points): 34 s (bands at 38 k-points) and 45 s (bands at 65 k-points) on 16 vCPUs (Intel Xeon).", "r²SCAN+SOC single point with band energies (75 atoms, 12 k-points, with a search for the band edges over many further k-points): 55 s on 16 vCPUs (Intel Xeon).", "Together these used 1.8 vCPU-hours.", "Of these, the runs added for a study of the band edges with spin–orbit coupling (methods run: r²SCAN, r²SCAN+SOC) used 57 vCPU-minutes.", "A calculation may also rest on runs that weren't added for it."]}}